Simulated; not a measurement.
{"formula": "LaAu2Ga2", "space_group": "I4/mmm", "property": "electric field gradients and quadrupole couplings", "method": {"name": "r²SCAN", "program": "dft", "known_error": "These runs use's own PAW data, which differ from the ground state's."}, "notes": ["The gradients are for atoms at rest. Vzz is the tensor's principal value of largest size. A coupling is the size of eQVzz/h, for the isotope's tabulated quadrupole moment Q (Stone, IAEA, INDC(NDS)-0833, 2021).", "Spin–orbit coupling is left out, which can move the gradients at and beside Au. In our tests it moved some heavy elements' by next to nothing, and Bi's in Bi₂Se₃ by over half."], "caution": "Some of these results are doubtful; see the notes after them.", "structure": {"cell": {"a": 4.534, "c": 10.161}, "sites": [["La", "2a", 0, 0, 0], ["Au", "4d", 0, 0.5, 0.25], ["Ga", "4e", 0, 0, 0.3781]], "relaxed_in": "r²SCAN", "starting_structure": "a calculated one from the Alexandria database"}, "values": {"sites": {"La": {"Vzz_1e21_V_per_m2": -0.31, "asymmetry": 0.0, "isotope": "139La", "quadrupole_coupling_size_MHz": 1.55, "highest_NQR_line_MHz": 0.333}, "Au": {"Vzz_1e21_V_per_m2": -3.93, "asymmetry": 0.0, "Vzz_axis": "along c", "isotope": "197Au", "quadrupole_coupling_size_MHz": 52.0, "highest_NQR_line_MHz": 26.0}, "Ga": {"Vzz_1e21_V_per_m2": 1.23, "asymmetry": 0.0, "isotope": "69Ga", "quadrupole_coupling_size_MHz": 5.1, "highest_NQR_line_MHz": 2.55}}}, "ground_state": {"method": "r²SCAN", "program": "dft", "energy_above_hull_meV_per_atom": 34, "magnetic_order": "none"}, "notes_on_the_results": {"notes": ["By Löwdin's projections in the DFT code, Au's d orbitals hold 9.59 electrons, and dxy + dx²−y² − (dxz + dyz)/2 − dz² is +0.02, with z along the axis of Vzz. These counts move charge from anions to cations, so they compare only between sites with like neighbours, and to about 0.03 electron. A positive imbalance makes Vzz more positive, but uneven p orbitals, which aren't counted, often outweigh it.", "The gradient at Au is less sure than the known error says. Those of linear gold(I) were 11 to 38% too small, and those of square-planar gold(III) up to 1.9 mm/s off, most of all where the measured one is near zero.", "At La and Ga, a coarser mesh of k-points may change the gradient by up to a quarter, or by 0.04 × 10²¹ V/m² where it is small.", "The remaining notes are on the crystal's structure and ground state.", "The crystal lies 34 meV per atom above another structure of this formula, one from Alexandria in space group P4/nmm."]}, "run_times": {"this_property": ["r²SCAN single point with electric field gradients (5 atoms, 3,888 k-points): 51 s on 4 vCPUs (Intel Xeon).", "r²SCAN single point with electric field gradients on a coarser k-mesh as a check (5 atoms, 2,025 k-points): 18 s on 4 vCPUs (Intel Xeon).", "r²SCAN single point (5 atoms, 864 k-points): 21 s on 4 vCPUs (Intel Xeon).", "Together these used 6.0 vCPU-minutes."]}}